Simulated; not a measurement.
{"series": "N going under C54-TiSi₂(111)", "what_changes": "the coverage", "about": "These values are gathered from the members' own records, and the series may have further members that aren't given here. A pair of members is compared in the methods that have both. The methods disagree on it if two put it in opposite orders, each by more than any stated margin, and it's otherwise too close to tell if one is within that margin. Signs are counted likewise. A percentage is null where the mean size is within the margin. Agreement between methods doesn't show that they're right.", "quantities": [{"quantity": "the shallow state's energy over that on the face, in eV", "methods_and_checks": ["Plane-wave PAW DFT in VASP 6.6.1, with its usual datasets at 450 eV. rev-vdW-DF2 made the structures, from the proposals of the learned potential PET-MAD. RPBE, BEEF-vdW and r²SCAN+rVV10 are single points on those, with all lengths scaled to each one's own lattice. The face is an ideal one, in a small cell with no other defect, and energies are electronic unless they say otherwise. The shallow zone is the first 2 to 3 Å under the face, and the deep one the next as many. The values are for one atom going under, while any others stay on the face. Our check against measurements, mostly quoted ones, had only lone atoms in pure metals, with no halogen and only two on a lattice site. It added the interstitials' zero-point energies. For the deepest H's energy against the enthalpy of solution in the bulk, in 14 cases (H), rev-vdW-DF2 was off by a mean 0.11 eV (24% of their mean size), and by 21% in the changes between them, which met our mark. The first figure is 42% in RPBE, 52% in BEEF-vdW and 23% in r²SCAN+rVV10. For the face's state against the deepest, beside the enthalpy of segregation, in 15 cases (C, S, Si and H), rev-vdW-DF2 was off by a mean 0.29 eV (23% of their mean size), and by 56% in the changes between them, which missed our mark. The first figure is 25% in RPBE, 25% in BEEF-vdW and 30% in r²SCAN+rVV10. Those on a lattice site were off by 0.70 eV (50%) and 0.75 eV (79%), against measurements that we had marked beforehand as weak. For the barriers against measured ones, most of which are of diffusion in the bulk and were set beside the inner hop's, in 15 cases (C, H, N and O), rev-vdW-DF2 was off by a mean 0.24 eV (18% of their mean size), and by 34% in the changes between them, which missed our mark. The first figure is 17% in RPBE, 19% in BEEF-vdW and 19% in r²SCAN+rVV10."], "members": [{"member": "1.5 on each nm²", "rev-vdW-DF2": 0.69, "RPBE": 0.76, "BEEF-vdW": 0.78, "r²SCAN+rVV10": 0.83}, {"member": "4.4 on each nm²", "note": "The top before the deep state may be too high, as another route couldn't be settled in DFT. Its proposed saddle didn't converge.", "rev-vdW-DF2": 1.02, "RPBE": 1.11, "BEEF-vdW": 1.11, "r²SCAN+rVV10": 1.12}], "agreement": {"margin": 0.05, "all methods": {"on_each_member's_sign": {"agree": 2, "disagree": 0}, "on_each_pair's_order": {"agree": 1, "disagree": 0}}, "RPBE against rev-vdW-DF2": {"on_each_member's_sign": {"agree": 2, "disagree": 0}, "on_each_pair's_order": {"agree": 1, "disagree": 0}, "mean_difference": 0.08, "mean_absolute_difference_as_percent_of_the_mean_size": 9.4, "mean_absolute_difference_in_changes_between_members_as_percent_of_their_mean_size": 6.1}, "BEEF-vdW against rev-vdW-DF2": {"on_each_member's_sign": {"agree": 2, "disagree": 0}, "on_each_pair's_order": {"agree": 1, "disagree": 0}, "mean_difference": 0.09, "mean_absolute_difference_as_percent_of_the_mean_size": 10.5, "mean_absolute_difference_in_changes_between_members_as_percent_of_their_mean_size": 0.0}, "r²SCAN+rVV10 against rev-vdW-DF2": {"on_each_member's_sign": {"agree": 2, "disagree": 0}, "on_each_pair's_order": {"agree": 1, "disagree": 0}, "mean_difference": 0.12, "mean_absolute_difference_as_percent_of_the_mean_size": 14.0, "mean_absolute_difference_in_changes_between_members_as_percent_of_their_mean_size": 12.1}}}, {"quantity": "the deep state's energy over that on the face, in eV", "methods_and_checks": ["Plane-wave PAW DFT in VASP 6.6.1, with its usual datasets at 450 eV. rev-vdW-DF2 made the structures, from the proposals of the learned potential PET-MAD. RPBE, BEEF-vdW and r²SCAN+rVV10 are single points on those, with all lengths scaled to each one's own lattice. The face is an ideal one, in a small cell with no other defect, and energies are electronic unless they say otherwise. The shallow zone is the first 2 to 3 Å under the face, and the deep one the next as many. The values are for one atom going under, while any others stay on the face. Our check against measurements, mostly quoted ones, had only lone atoms in pure metals, with no halogen and only two on a lattice site. It added the interstitials' zero-point energies. For the deepest H's energy against the enthalpy of solution in the bulk, in 14 cases (H), rev-vdW-DF2 was off by a mean 0.11 eV (24% of their mean size), and by 21% in the changes between them, which met our mark. The first figure is 42% in RPBE, 52% in BEEF-vdW and 23% in r²SCAN+rVV10. For the face's state against the deepest, beside the enthalpy of segregation, in 15 cases (C, S, Si and H), rev-vdW-DF2 was off by a mean 0.29 eV (23% of their mean size), and by 56% in the changes between them, which missed our mark. The first figure is 25% in RPBE, 25% in BEEF-vdW and 30% in r²SCAN+rVV10. Those on a lattice site were off by 0.70 eV (50%) and 0.75 eV (79%), against measurements that we had marked beforehand as weak. For the barriers against measured ones, most of which are of diffusion in the bulk and were set beside the inner hop's, in 15 cases (C, H, N and O), rev-vdW-DF2 was off by a mean 0.24 eV (18% of their mean size), and by 34% in the changes between them, which missed our mark. The first figure is 17% in RPBE, 19% in BEEF-vdW and 19% in r²SCAN+rVV10."], "members": [{"member": "1.5 on each nm²", "rev-vdW-DF2": 1.56, "RPBE": 1.64, "BEEF-vdW": 1.69, "r²SCAN+rVV10": 1.63}, {"member": "4.4 on each nm²", "note": "The top before the deep state may be too high, as another route couldn't be settled in DFT. Its proposed saddle didn't converge.", "rev-vdW-DF2": 1.79, "RPBE": 1.88, "BEEF-vdW": 1.94, "r²SCAN+rVV10": 1.87}], "agreement": {"margin": 0.05, "all methods": {"on_each_member's_sign": {"agree": 2, "disagree": 0}, "on_each_pair's_order": {"agree": 1, "disagree": 0}}, "RPBE against rev-vdW-DF2": {"on_each_member's_sign": {"agree": 2, "disagree": 0}, "on_each_pair's_order": {"agree": 1, "disagree": 0}, "mean_difference": 0.085, "mean_absolute_difference_as_percent_of_the_mean_size": 5.1, "mean_absolute_difference_in_changes_between_members_as_percent_of_their_mean_size": 4.3}, "BEEF-vdW against rev-vdW-DF2": {"on_each_member's_sign": {"agree": 2, "disagree": 0}, "on_each_pair's_order": {"agree": 1, "disagree": 0}, "mean_difference": 0.14, "mean_absolute_difference_as_percent_of_the_mean_size": 8.4, "mean_absolute_difference_in_changes_between_members_as_percent_of_their_mean_size": 8.7}, "r²SCAN+rVV10 against rev-vdW-DF2": {"on_each_member's_sign": {"agree": 2, "disagree": 0}, "on_each_pair's_order": {"agree": 1, "disagree": 0}, "mean_difference": 0.075, "mean_absolute_difference_as_percent_of_the_mean_size": 4.5, "mean_absolute_difference_in_changes_between_members_as_percent_of_their_mean_size": 4.3}}}]}